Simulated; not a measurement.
{"formula": "HfO2", "space_group": "Pca2_1", "property": "a dopant's or impurity's charge states, levels and formation energy", "of": {"defect": "interstitial Ag"}, "series": ["Guests between the atoms in HfO2 (Pca2_1)", "Ag between the atoms in different crystals"], "results": {"r²SCAN": {"method": {"name": "r²SCAN supercell at one k-point, searched from several starting structures in PBEsol, corrected for its size, and set against HSE06's band edges, with the energies of the states that are stable or nearly so from a larger supercell of 192 atoms", "program": "VASP 6.6.1 for the supercells and the alignment of the band edges, and our DFT code for the host's permittivities, gap in HSE06 and competing phases, with our own scripts for the search, the relaxations and the size correction", "known_error": "As it's run here, against 10 measured levels of interstitials (all in Si or Ge), this method was 0.08 eV off on average, or 7% of the gap (18% at worst), where guessing mid-gap is 27% off. Any that it didn't find in the gap (2) count as at its edge. That passed our mark. As it's run here, against 33 measured levels of 4d and 5d metals on a site (21 in Si or Ge), this method was 0.18 eV off on average, or 14% of the gap (35% at worst), and mostly too high, where guessing mid-gap is 26% off. Any that it didn't find in the gap (5) count as at its edge. That passed our mark. The tests of the method as it's run here weren't blind: the calculation, and our rules for which values count, were refined after results on those cases had been seen, though nothing was fitted to them. Formation energies were checked only for 8 interstitial 3d metals in Si, and were 0.43 eV (16%) from measured ones on average, and mostly too low.", "formation_energies": "They are VASP's, all raised by 0.09 eV, which is our DFT code's difference from it on single points at a charge of +1, each with its own elements. That is because VASP's PAW files here are lighter. At a charge of −2 the shifted energy still lies about 0.12 eV below our DFT code's."}, "values": {"host_band_gap_in_HSE06_eV": 6.08, "stable_charges": [3, 2, 1, -1], "further_charges_may_be_stable": true, "transition_levels": [{"charges": "+3/+2", "above_valence_band_eV": 0.88, "below_conduction_band_eV": 5.2}, {"charges": "+2/+1", "above_valence_band_eV": 1.39, "below_conduction_band_eV": 4.7}, {"charges": "+1/-1", "above_valence_band_eV": 4.34, "below_conduction_band_eV": 1.74}], "formation_energy_with_fermi_level_at_valence_band_top_eV": {"+3": 0.88, "+2": 1.75, "+1": 3.14, "0": 7.7, "-1": 11.82}, "formation_energy_with_fermi_level_in_mid_gap_eV": 6.18, "growth_for_these_energies": {"favours_the_defect": "most", "chemical_potentials_from_elements_at_0_K_eV": {"Ag": 0.0}, "in_equilibrium_with": ["elemental Ag"]}, "unpaired_electrons": {"+3": 0, "+2": 1, "+1": 0, "-1": 0}, "capture_of_a_carrier": {"charge_before": -1, "captures": "hole", "zero_phonon_line_eV": 4.12, "relaxation_energy_eV": 0.99, "mean_phonon_energy_meV": 57, "huang_rhys_factor": 17.5, "classical_barrier_to_nonradiative_capture_eV": 2.46, "emission_peak_if_radiative_eV": 3.13, "emission_width_at_300_K_eV": 0.63}}, "bader_charges": {"method": "Bader's partition of r²SCAN's density in our DFT code, on VASP's structures and spins, in units of e. They are usually much smaller than formal charges.", "by_the_cell's_charge": {"+3": {"guest": 1.05, "nearest_neighbours": [{"element": "O", "count": 5, "mean_charge": -1.21, "in_the_perfect_crystal": -1.37}]}, "+2": {"guest": 0.82, "nearest_neighbours": [{"element": "O", "count": 5, "mean_charge": -1.28, "in_the_perfect_crystal": -1.37}]}, "+1": {"guest": 0.53, "nearest_neighbours": [{"element": "Hf", "count": 1, "mean_charge": 2.66, "in_the_perfect_crystal": 2.74}, {"element": "O", "count": 6, "mean_charge": -1.33, "in_the_perfect_crystal": -1.37}]}, "−1": {"guest": -0.25, "nearest_neighbours": [{"element": "Hf", "count": 3, "mean_charge": 2.57, "in_the_perfect_crystal": 2.74}, {"element": "O", "count": 6, "mean_charge": -1.35, "in_the_perfect_crystal": -1.37}]}, "−2": {"guest": -0.58, "nearest_neighbours": [{"element": "Hf", "count": 4, "mean_charge": 2.56, "in_the_perfect_crystal": 2.74}, {"element": "O", "count": 6, "mean_charge": -1.36, "in_the_perfect_crystal": -1.37}]}, "−5": {"guest": -0.83, "nearest_neighbours": [{"element": "Hf", "count": 3, "mean_charge": 2.3, "in_the_perfect_crystal": 2.74}, {"element": "O", "count": 4, "mean_charge": -1.35, "in_the_perfect_crystal": -1.37}]}}}, "second_code": {"method": "Our DFT code repeated the stable states in r²SCAN as single points on VASP's structures and spins, with its own PAW files and its own energies of the elements. It then searched each for a lower electronic state, with the spin free and the atoms held. The structures, the band edges, any change in a larger supercell and any hydrogen-like estimate are taken from the first calculation, so those aren't checked.", "levels_above_valence_band": {"(+3/+2)": {"VASP_eV": 0.88, "dft_eV": 0.91, "difference_as_percent_of_the_gap": 0.5}, "(+2/+1)": {"VASP_eV": 1.39, "dft_eV": 1.37, "difference_as_percent_of_the_gap": -0.2}, "(+1/−1)": {"VASP_eV": 4.34, "dft_eV": 4.38, "difference_as_percent_of_the_gap": 0.6}}, "formation_energy_from_the_elements_in_mid_gap": {"VASP_eV": 6.09, "dft_eV": 6.18, "difference_as_percent": 1.4}, "search_by_charge": {"+3": "It found no state more than 0.05 eV lower.", "+2": "It found no state more than 0.05 eV lower.", "+1": "It found no state more than 0.05 eV lower.", "−1": "It found no state more than 0.05 eV lower.", "−2": "It found no state more than 0.05 eV lower.", "−5": "It found no state more than 0.05 eV lower."}}, "g0w0": {"method": "Our DFT code ran G₀W₀ from r²SCAN, without spin–orbit coupling, on the host's own cell, with a k-mesh of 3×3×3, and on the defect's closed shells, with the supercell's 96 sites and one k-point. A closed shell's quasiparticle gives the level with the atoms held, and our own code corrects that for the cell's size, taking its charge as a point. VASP's energy of the relaxation that follows is added where an electron leaves, and subtracted where one arrives. A level that takes several electrons at once is the mean of its steps. These levels weren't converged in the cell's size or checked against measurements, and a d or f level can depend strongly on the functional from which G₀W₀ starts.", "host's_gap_eV": 6.45, "levels": {"(+3/+2)": {"r²SCAN's_level_as_percent_of_HSE06's_gap": 14, "G₀W₀'s_level_above_its_valence_band_eV": 0.73, "as_percent_of_its_gap": 11, "steps": [{"from_charge": 3, "to_charge": 2, "G₀W₀'s_level_with_the_atoms_held_eV": 1.83, "r²SCAN's_relaxation_energy_eV": 1.01, "change_in_a_larger_supercell_eV": -0.09}]}, "(+2/+1)": {"r²SCAN's_level_as_percent_of_HSE06's_gap": 23, "G₀W₀'s_level_above_its_valence_band_eV": 1.23, "as_percent_of_its_gap": 19, "steps": [{"from_charge": 1, "to_charge": 2, "G₀W₀'s_level_with_the_atoms_held_eV": 0.4, "r²SCAN's_relaxation_energy_eV": 0.86, "change_in_a_larger_supercell_eV": -0.03}]}, "(+1/−1)": {"r²SCAN's_level_as_percent_of_HSE06's_gap": 71, "G₀W₀'s_level_above_its_valence_band_eV": 4.59, "as_percent_of_its_gap": 71, "steps": [{"from_charge": 1, "to_charge": 0, "G₀W₀'s_level_with_the_atoms_held_eV": 5.98, "r²SCAN's_relaxation_energy_eV": 1.01, "change_in_a_larger_supercell_eV": -0.05}, {"from_charge": -1, "to_charge": 0, "G₀W₀'s_level_with_the_atoms_held_eV": 3.32, "r²SCAN's_relaxation_energy_eV": 0.99, "change_in_a_larger_supercell_eV": -0.07}]}}}}, "HSE06": {"method": {"name": "HSE06 supercell at one k-point, with the atoms relaxed from where r²SCAN left them after a search in PBEsol, and corrected for its size, with r²SCAN's changes of energy in a larger supercell of 192 atoms", "program": "Our DFT code, after the semilocal runs in VASP 6.6.1, with our own scripts for the search, the relaxations and the size correction", "known_error": "As it's run here, against 9 measured levels of interstitials (all in Si or Ge), this method was 0.13 eV off on average, or 12% of the gap (28% at worst), where guessing mid-gap is 26% off. Any that it didn't find in the gap (2) count as at its edge. That missed our pass mark, since it lacked over a fifth of the levels. It gave no value for 1 more. As it's run here, against 33 measured levels of 4d and 5d metals on a site (21 in Si or Ge), this method was 0.12 eV off on average, or 10% of the gap (32% at worst), and mostly too high, where guessing mid-gap is 26% off. Any that it didn't find in the gap (6) count as at its edge. That passed our mark. The tests of the method as it's run here weren't blind: the calculation, and our rules for which values count, were refined after results on those cases had been seen, though nothing was fitted to them."}, "values": {"host_band_gap_eV": 6.09, "stable_charges": [3, 2, 1, -1], "further_charges_may_be_stable": true, "transition_levels": [{"charges": "+3/+2", "above_valence_band_eV": 0.74, "below_conduction_band_eV": 5.35}, {"charges": "+2/+1", "above_valence_band_eV": 1.25, "below_conduction_band_eV": 4.84}, {"charges": "+1/-1", "above_valence_band_eV": 4.53, "below_conduction_band_eV": 1.57}]}}, "DD-RSH-CAM": {"method": {"name": "DD-RSH-CAM supercell at one k-point, with the atoms relaxed from where r²SCAN left them after a search in PBEsol, and corrected for its size, with r²SCAN's changes of energy in a larger supercell of 192 atoms", "program": "Our DFT code, after the semilocal runs in VASP 6.6.1, with our own scripts for the search, the relaxations and the size correction", "known_error": "As it's run here, against 9 measured levels of interstitials (all in Si or Ge), this method was 0.23 eV off on average, or 20% of the gap (54% at worst), and mostly too high, where guessing mid-gap is 26% off. Any that it didn't find in the gap (2) count as at its edge. That missed our pass mark, since it lacked over a fifth of the levels. It gave no value for 1 more. As it's run here, against 31 measured levels of 4d and 5d metals on a site (21 in Si or Ge), this method was 0.17 eV off on average, or 13% of the gap (32% at worst), and mostly too high, where guessing mid-gap is 25% off. Any that it didn't find in the gap (6) count as at its edge. That passed our mark. It gave no value for 2 more. The tests of the method as it's run here weren't blind: the calculation, and our rules for which values count, were refined after results on those cases had been seen, though nothing was fitted to them."}, "values": {"host_band_gap_eV": 7.12, "stable_charges": [3, 2, 1, -1], "further_charges_may_be_stable": true, "transition_levels": [{"charges": "+3/+2", "above_valence_band_eV": 1.15, "below_conduction_band_eV": 5.98}, {"charges": "+2/+1", "above_valence_band_eV": 1.83, "below_conduction_band_eV": 5.29}, {"charges": "+1/-1", "above_valence_band_eV": 5.26, "below_conduction_band_eV": 1.86}]}}}, "agreement": "The functionals r²SCAN, HSE06 and DD-RSH-CAM agree that this defect can turn positive (a donor level) or negative (an acceptor level), and that it is stable at a charge of +3, +2, +1 and −1. A level counts here however deep it is, and needn't dope the crystal. Further charges may be stable in each. Of the levels that can be compared, (+2/+1) differs most: r²SCAN, HSE06 and DD-RSH-CAM put it 23%, 21% and 26% of the way up their gaps, and differ by 5% of the gap. These results aren't independent: the hybrids start from r²SCAN's structures and spins, or from each other's, and try no other charge, and r²SCAN takes HSE06's band edges.", "formation_energy_from_the_elements_in_mid_gap": {"about": "The guest comes from its element at 0 K, and any atom that it replaces returns to its own, so no compound limits their chemical potentials. The Fermi level is in the middle of HSE06's gap, and each method has its own lowest charge there. The elements have r²SCAN's structures and magnetic orders in each method, but for weak moments and moves worth under 0.05 eV, and any change that r²SCAN found in a larger supercell is added in each. Unless it's noted otherwise, the r²SCAN and rev-vdW-DF2 values are VASP's, shifted by our DFT code's difference from it on single points in r²SCAN. The HSE06 value comes from the same code and supercells as its levels, with no dispersion forces. The rev-vdW-DF2 value comes from single points in VASP on r²SCAN's structures and spins, at each charge within 0.5 eV of the lowest in r²SCAN. HSE06's and rev-vdW-DF2's formation energies haven't been checked against measurements.", "r²SCAN": {"program": "VASP, shifted towards our DFT code", "charge": 1, "energy_eV": 6.18}, "HSE06": {"program": "our DFT code", "charge": 1, "energy_eV": 6.31, "by_charge_with_fermi_level_at_valence_band_top_eV": {"+3": 1.28, "+2": 2.02, "+1": 3.27, "−1": 12.32}}, "rev-vdW-DF2": {"program": "VASP, shifted towards our DFT code", "charge": 1, "energy_eV": 6.16}, "agreement": {"on_the_sign": "they agree", "spread_eV": 0.15, "spread_as_percent_of_the_mean_size": 2}}, "explaining_quantities": {"about": "These are for the first supercell, and the charges that came out stable, except those whose energy is only an estimate. Each functional relaxes from the last one's structure, and stops once it's predicted to gain under 8 meV more (16 in r²SCAN, after its first step), so distances may be a few hundredths of an Å off its own minimum, or still the last one's. One k-point can split bonds that should be equal, by as much as 6% for a soft centre in a narrow gap, and so a splitting of that size doesn't show a real distortion. A guest's move off its site may be false too. Orbitals are Kohn–Sham ones at the supercell's one k-point, which misses the band edges, and count from that functional's own valence-band top with no correction for the cell's charge, so they aren't transition levels. The nearest atoms needn't all be bonded.", "host_band_edges_on_r²SCAN's_structure_with_the_mean_potentials_aligned": {"r²SCAN": {"valence_band_top_eV": 0.0, "conduction_band_bottom_eV": 4.9}, "HSE06": {"valence_band_top_eV": -0.73, "conduction_band_bottom_eV": 5.36}}, "host_static_permittivity_in_r²SCAN_principal_values": [19.2, 22.0, 23.7], "r²SCAN": {"moments_and_shares": "within VASP's atomic spheres", "by_charge": {"+3": {"nearest_atoms_Å": {"O": [1.95, 1.95, 2.0, 2.05, 2.35]}, "largest_move_of_a_host_atom_Å": 0.38, "the_cell's_moment_μB": 0, "highest_filled_orbital": {"eV": -0.09, "percent_on_the_guest": 14}, "lowest_empty_orbital": {"eV": 0.91, "percent_on_the_guest": 38}}, "+2": {"nearest_atoms_Å": {"O": [2.01, 2.04, 2.14, 2.16, 2.34, 2.46]}, "largest_move_of_a_host_atom_Å": 0.38, "the_cell's_moment_μB": 1, "moment_on_the_guest_μB": 0.36, "highest_filled_orbital": {"eV": 0.42, "percent_on_the_guest": 34}, "lowest_empty_orbital": {"eV": 1.25, "percent_on_the_guest": 42}}, "+1": {"nearest_atoms_Å": {"O": [2.1, 2.14, 2.2, 2.34, 2.35, 2.51], "Hf": [2.54]}, "largest_move_of_a_host_atom_Å": 0.39, "the_cell's_moment_μB": 0, "highest_filled_orbital": {"eV": 0.67, "percent_on_the_guest": 40}, "lowest_empty_orbital": {"eV": 4.63, "percent_on_the_guest": 16}}, "-1": {"nearest_atoms_Å": {"O": [2.29, 2.31, 2.37, 2.63, 2.72, 2.76, 2.86], "Hf": [2.46, 2.54, 2.54]}, "largest_move_of_a_host_atom_Å": 1.36, "the_cell's_moment_μB": 0, "highest_filled_orbital": {"eV": 2.86, "percent_on_the_guest": 29}, "lowest_empty_orbital": {"eV": 4.79, "percent_on_the_guest": 4}}, "-2": {"is_settled": false, "nearest_atoms_Å": {"O": [2.36, 2.48, 2.59, 2.64, 2.7, 2.81, 2.94], "Hf": [2.53, 2.53, 2.54, 2.88, 2.91]}, "largest_move_of_a_host_atom_Å": 2.48, "the_cell's_moment_μB": 1, "moment_on_the_guest_μB": 0.1, "highest_filled_orbital": {"eV": 3.57, "percent_on_the_guest": 16}, "lowest_empty_orbital": {"eV": 4.27, "percent_on_the_guest": 14}}, "-5": {"is_settled": false, "nearest_atoms_Å": {"O": [2.22, 2.4, 2.42, 2.6], "Hf": [2.5, 2.54, 2.54]}, "largest_move_of_a_host_atom_Å": 1.38, "the_cell's_moment_μB": 0, "highest_filled_orbital": {"eV": 3.26, "percent_on_the_guest": 6}, "lowest_empty_orbital": {"eV": 4.72, "percent_on_the_guest": 5}}}}, "HSE06": {"moments_and_shares": "Hirshfeld's and Voronoi's, in our DFT code", "by_charge": {"+3": {"nearest_atoms_Å": {"O": [1.92, 1.92, 1.96, 2.01, 2.34]}, "largest_move_of_a_host_atom_Å": 0.4, "the_cell's_moment_μB": 0, "highest_filled_orbital": {"eV": -0.09, "percent_on_the_guest": 9}, "lowest_empty_orbital": {"eV": 2.23, "percent_on_the_guest": 36}}, "+2": {"nearest_atoms_Å": {"O": [1.99, 2.02, 2.12, 2.14, 2.34, 2.46]}, "largest_move_of_a_host_atom_Å": 0.35, "the_cell's_moment_μB": 1, "moment_on_the_guest_μB": 0.4, "highest_filled_orbital": {"eV": 0.38, "percent_on_the_guest": 27}, "lowest_empty_orbital": {"eV": 2.45, "percent_on_the_guest": 40}}, "+1": {"nearest_atoms_Å": {"O": [2.09, 2.14, 2.2, 2.34, 2.34, 2.5], "Hf": [2.55]}, "largest_move_of_a_host_atom_Å": 0.39, "the_cell's_moment_μB": 0, "highest_filled_orbital": {"eV": 0.7, "percent_on_the_guest": 32}, "lowest_empty_orbital": {"eV": 5.83, "percent_on_the_guest": 13}}, "-1": {"nearest_atoms_Å": {"O": [2.27, 2.29, 2.36, 2.59, 2.7, 2.81], "Hf": [2.48, 2.54, 2.55]}, "largest_move_of_a_host_atom_Å": 1.37, "the_cell's_moment_μB": 0, "highest_filled_orbital": {"eV": 3.42, "percent_on_the_guest": 29}, "lowest_empty_orbital": {"eV": 5.94, "percent_on_the_guest": 5}}, "-2": {"is_settled": false, "nearest_atoms_Å": {"O": [2.33, 2.48, 2.57, 2.64, 2.66, 2.84], "Hf": [2.53, 2.55, 2.55, 2.85, 2.9]}, "largest_move_of_a_host_atom_Å": 2.48, "the_cell's_moment_μB": 1, "moment_on_the_guest_μB": 0.16, "highest_filled_orbital": {"eV": 4.23, "percent_on_the_guest": 18}, "lowest_empty_orbital": {"eV": 5.36, "percent_on_the_guest": 16}}, "-5": {"is_settled": false, "nearest_atoms_Å": {"O": [2.2, 2.39, 2.41, 2.62], "Hf": [2.5, 2.54, 2.55]}, "largest_move_of_a_host_atom_Å": 1.38, "the_cell's_moment_μB": 0, "highest_filled_orbital": {"eV": 3.79, "percent_on_the_guest": 8}, "lowest_empty_orbital": {"eV": 5.84, "percent_on_the_guest": 6}}}}, "DD-RSH-CAM": {"moments_and_shares": "Hirshfeld's and Voronoi's, in our DFT code", "by_charge": {"+3": {"nearest_atoms_Å": {"O": [1.92, 1.92, 1.95, 1.99, 2.33]}, "largest_move_of_a_host_atom_Å": 0.41, "the_cell's_moment_μB": 0, "highest_filled_orbital": {"eV": -0.12, "percent_on_the_guest": 7}, "lowest_empty_orbital": {"eV": 3.24, "percent_on_the_guest": 37}}, "+2": {"nearest_atoms_Å": {"O": [1.99, 2.02, 2.11, 2.13, 2.33, 2.45]}, "largest_move_of_a_host_atom_Å": 0.35, "the_cell's_moment_μB": 1, "moment_on_the_guest_μB": 0.42, "highest_filled_orbital": {"eV": 0.26, "percent_on_the_guest": 23}, "lowest_empty_orbital": {"eV": 3.72, "percent_on_the_guest": 42}}, "+1": {"nearest_atoms_Å": {"O": [2.1, 2.14, 2.2, 2.33, 2.33, 2.47], "Hf": [2.56]}, "largest_move_of_a_host_atom_Å": 0.38, "the_cell's_moment_μB": 0, "highest_filled_orbital": {"eV": 0.68, "percent_on_the_guest": 29}, "lowest_empty_orbital": {"eV": 6.89, "percent_on_the_guest": 12}}, "-1": {"nearest_atoms_Å": {"O": [2.26, 2.3, 2.37, 2.58, 2.67], "Hf": [2.49, 2.54, 2.55]}, "largest_move_of_a_host_atom_Å": 1.39, "the_cell's_moment_μB": 0, "highest_filled_orbital": {"eV": 3.78, "percent_on_the_guest": 30}, "lowest_empty_orbital": {"eV": 6.96, "percent_on_the_guest": 5}}, "-2": {"is_settled": false, "nearest_atoms_Å": {"O": [2.33, 2.49, 2.56, 2.64, 2.66, 2.84, 2.91], "Hf": [2.54, 2.56, 2.56, 2.85, 2.9]}, "largest_move_of_a_host_atom_Å": 2.48, "the_cell's_moment_μB": 1, "moment_on_the_guest_μB": 0.16, "highest_filled_orbital": {"eV": 4.63, "percent_on_the_guest": 19}, "lowest_empty_orbital": {"eV": 6.37, "percent_on_the_guest": 16}}, "-5": {"is_settled": false, "nearest_atoms_Å": {"O": [2.2, 2.38, 2.42, 2.62], "Hf": [2.51, 2.54, 2.56]}, "largest_move_of_a_host_atom_Å": 1.41, "the_cell's_moment_μB": 0, "highest_filled_orbital": {"eV": 4.16, "percent_on_the_guest": 10}, "lowest_empty_orbital": {"eV": 6.84, "percent_on_the_guest": 5}}}}}, "structure": {"host": {"relaxed_in": "r²SCAN", "relaxed_by": "our DFT code", "cell": {"a": 5.246, "b": 5.03, "c": 5.059}, "sites": [["Hf", "4a", 0.0325, 0.2329, 0], ["O", "4a", 0.1329, 0.4299, 0.3604], ["O", "4a", 0.2322, 0.9611, 0.75]], "starting_structure": "a calculated one from the Materials Project"}, "defect_in_r²SCAN": {"supercell_vectors_Å": [[10.492, 0.0, 0.0], [5.246, -10.06, 0.0], [5.246, 0.0, -10.118]], "the_16_nearest_atoms_from_the_guest_by_charge_Å": {"+3": [["O", -1.28, 1.0, -1.07], ["O", 1.19, -1.29, 0.85], ["O", 0.5, -1.17, -1.55], ["O", 0.08, 1.42, 1.47], ["O", 1.46, 1.58, -0.94], ["O", -1.65, -1.53, 1.06], ["Hf", 2.63, -0.1, -0.26], ["Hf", -0.91, -0.13, 2.57], ["Hf", -0.4, -2.72, -0.2], ["Hf", -0.36, 2.77, -0.32], ["O", -2.01, -1.44, -1.53], ["O", -2.48, 0.83, 1.56], ["Hf", -0.8, -0.21, -2.94], ["Hf", -3.09, -0.19, -0.24], ["O", 2.85, 0.86, 1.55], ["O", 0.61, -1.21, 3.47]], "+2": [["O", -1.28, 1.01, -1.18], ["O", 1.23, -1.39, 0.83], ["O", 0.62, -1.25, -1.62], ["O", 0.16, 1.49, 1.56], ["O", 1.49, 1.53, -0.96], ["O", -1.58, -1.57, 1.04], ["Hf", 2.63, -0.18, -0.28], ["Hf", -0.81, -0.14, 2.52], ["Hf", -0.3, -2.72, -0.24], ["Hf", -0.32, 2.71, -0.34], ["O", -1.93, -1.48, -1.55], ["O", -2.41, 0.81, 1.52], ["Hf", -3.02, -0.2, -0.28], ["Hf", -0.71, -0.24, -2.95], ["O", 2.89, 0.81, 1.52], ["O", 0.68, -1.23, 3.45]], "+1": [["O", -1.28, 0.92, -1.4], ["O", 1.26, -1.57, 0.72], ["O", 0.21, 1.44, 1.65], ["O", 1.52, 1.41, -1.09], ["O", 0.8, -1.35, -1.75], ["O", -1.56, -1.72, 0.94], ["Hf", -0.75, -0.27, 2.42], ["Hf", -0.29, 2.59, -0.49], ["Hf", 2.59, -0.37, -0.44], ["Hf", -0.21, -2.77, -0.38], ["O", -2.36, 0.68, 1.39], ["O", -1.81, -1.64, -1.66], ["Hf", -2.92, -0.33, -0.41], ["Hf", -0.62, -0.35, -3.03], ["O", 2.91, 0.65, 1.38], ["O", 0.75, -1.34, 3.33]], "-1": [["O", -1.43, 0.58, -1.69], ["O", 1.14, -1.98, 0.32], ["O", 1.34, 1.17, -1.56], ["Hf", -1.02, -0.42, 2.2], ["Hf", 2.36, -0.61, -0.72], ["Hf", -0.49, 2.31, -0.94], ["O", 0.55, -1.58, -2.02], ["O", -1.77, -1.97, 0.61], ["O", -0.32, 1.52, 2.29], ["O", -2.6, 0.41, 1.13], ["O", 2.74, 0.39, 1.15], ["Hf", -0.43, -2.98, -0.67], ["Hf", 1.65, 1.98, 1.86], ["Hf", -3.06, -0.59, -0.71], ["O", -2.03, -1.93, -1.97], ["O", 0.55, -1.57, 3.0]], "-2, not settled": [["O", 1.62, -1.39, -1.01], ["O", -0.84, -2.03, -1.15], ["Hf", 0.43, 2.43, 0.55], ["Hf", -2.37, 0.04, 0.87], ["Hf", 0.16, -0.55, -2.48], ["O", 2.23, 1.29, -0.31], ["O", -1.01, -1.88, 1.56], ["O", 1.71, -1.41, 1.54], ["O", -1.58, 1.94, 1.29], ["Hf", 0.49, -2.82, 0.28], ["Hf", 0.11, -0.45, 2.88], ["O", 0.96, 1.38, 2.41], ["Hf", 3.14, -0.43, 0.29], ["O", 1.01, 1.24, -2.89], ["O", -3.15, 1.19, -0.59], ["O", -1.56, 0.54, -3.01]], "-5, not settled": [["O", 0.01, -1.89, -1.16], ["O", -0.75, -1.5, 1.71], ["O", 2.03, 1.09, -0.74], ["Hf", 0.55, 2.32, 0.73], ["Hf", -2.41, -0.17, 0.78], ["Hf", 1.08, -0.34, -2.28], ["O", -1.62, 1.78, 0.98], ["Hf", 0.65, -2.78, 0.52], ["O", 2.4, -1.63, -0.82], ["Hf", 3.02, -0.28, 0.56], ["Hf", 0.9, -0.37, 2.93], ["O", 0.06, 1.28, -2.84], ["O", 0.22, 1.54, 2.71], ["Hf", -1.67, 1.98, -1.78], ["O", 2.04, -1.86, 1.77], ["O", -2.93, -1.65, -0.75]]}}}, "notes": {"on all the methods": ["Charges from +3 to −5 were calculated, in a supercell of 96 atoms whose images lie 10.5 Å apart. There, at one mean-value k-point, away from Γ, VASP relaxed 174 defect structures with PBEsol, and then, with r²SCAN, the best at each charge that the defect held. A relaxation stops, often at its first step in the second functional, once it is predicted to gain under 4 meV more in the first or 8 meV in the second (16 after its first step), and that gain is counted. One that runs out of steps may have up to 50 meV left. The size correction (after Kumagai and Oba) uses a static permittivity of 19 to 24 by axis. Of the structures in PBEsol, 108 began from random places, at charges of +3, +2, +1, 0, −1, −2, −3, −4 and −5. Where PBEsol left other forms near the best there, the lowest few were relaxed in r²SCAN too. Last, eight in PBEsol began from the best structure of a nearby charge. That stage, with its finds carried to nearby charges, lowered the first supercell's own state by 0.13 eV at −2, 0.31 eV at −4 and 1.13 eV at −5.", "No charge more positive than +3 was calculated, though it may reach one, so a level may be missing, and the formation energy too high.", "Only its likeliest places and some random ones were calculated, so a lower one may have been missed.", "A guest that takes a host atom's site, and leaves that atom between the others, can count as this defect too, but the search often misses such forms. The values aren't compared with those of the two as separate defects, which may cost less.", "At a charge of −2 it has pushed one O so far that it may have taken that atom's site, and left that atom as the interstitial. The two may then cost less apart.", "Only the nearest neighbours are listed, so longer bonds may be left out.", "Every value leaves out spin–orbit coupling, which in r²SCAN narrows the host's gap by 0.05 eV (1%).", "The host was relaxed with its symmetry kept. On a coarser k-mesh that both codes took, VASP's gap with the supercell's PAW files differs from our DFT code's in HSE06 by −0.092 eV (−1.5%), and in DD-RSH-CAM by −0.169 eV (−2.4%). The conduction-band bottom is set by our DFT code's gap, so depths below it from VASP's cells would change by as much against VASP's own.", "DD-RSH-CAM's share of exact exchange comes from the electronic permittivity in r²SCAN, and wasn't made self-consistent. Fitted to the screening in the random-phase approximation on r²SCAN's bands, its inverse range is 1.53 Å⁻¹.", "The search can still miss a lower structure. In 91 settled defects of a random sample, twelve further random starting structures at each charge that they held lowered the least energy at some Fermi level by over 0.1 eV in 11, in r²SCAN's first supercell. The median of those falls was 0.4 eV (17% of the gap), and the largest 1.9 eV. Counting unstable charges too, 27 of 424 states fell by over 0.1 eV. This record's values include no such further random structures.", "At a charge of −2 and −4, the stage with random starts replaced the search's earlier state, for a gain of under 0.5 eV. That earlier state didn't go on to any larger supercell or hybrid, where it could be the lower. ", "To scale any error here, 0.1 eV is 1.6% of this crystal's gap in HSE06. The tests and other runs of ours that the methods' notes cite mostly used earlier builds of the programs."], "on r²SCAN": ["Aligned by the mean electrostatic potential, HSE06's valence-band top lies 0.73 eV below r²SCAN's, and its conduction-band bottom 0.46 eV above r²SCAN's, whose gap is 4.90 eV with the supercell's settings. Unless it is said below, a deep level stays put while those edges move, so its depth changes by that edge's shift.", "With r²SCAN, VASP also relaxed the states that are stable or nearly so in a larger supercell, of 192 atoms whose images lie 14.3 Å apart, and corrected them likewise. That changed their energies by +0.10 eV at +3, +0.01 eV at +2, −0.02 eV at +1, −0.07 eV at 0, −0.14 eV at −1, −0.12 eV at −2, −0.08 eV at −3, +0.15 eV at −4 and +0.37 eV at −5. The results include those changes, while the structures and the relaxation that follows a capture are the first cell's. Any other charge takes the change of the nearest one that was repeated. Counting from the valence-band top, the first cell alone gave (+3/+2) at 0.96 eV; (+2/+1) at 1.42 eV; (+1/−1) at 4.40 eV; (−1/−2) at 5.15 eV; (−2/−5) at 5.24 eV. Not all of that is settled. A still larger cell might move (−2/−5) by up to as much again, either way.", "The level (+1/−1) takes more than one electron at once (negative U), and there the charge 0 lies 0.22 eV higher.", "At a charge of +1, it has 6 O at 2.10 to 2.51 Å and 1 Hf at 2.54 Å. At a charge of +2, with one unpaired electron and 52% of the atoms' spin on one Ag and one O, it has 5 O at 2.01 to 2.34 Å. At a charge of +3, it has 5 O at 1.95 to 2.35 Å. At a charge of −1, it has 6 O at 2.29 to 2.76 Å and 3 Hf at 2.46 to 2.54 Å, and one O atom has moved 1.4 Å away from it. At a charge of −2, with one unpaired electron and 73% of the atoms' spin on three Hf and one Ag, it has 6 O at 2.36 to 2.81 Å and 4 Hf at 2.53 to 2.88 Å, and one O atom has moved 2.5 Å away from it.", "At a charge of −1 the defect can capture a hole from the valence-band top, which frees 4.12 eV. The atoms then move, by 3.4 amu^½ Å in mass-weighted distance, and give 0.99 eV to phonons, so the emission peaks at 3.13 eV. Of that relaxation, 0.31 eV is the correction for the cell's size, mostly for the ions' polarisation beyond it. The motion and its forces are only those within the cell. By the forces that set off that motion, the phonons' mean energy is 57 meV, and so the Huang–Rhys factor is 18. That makes the band 0.56 eV wide at half its height in the cold, and 0.63 eV at 300 K. The two states' parabolas cross 2.5 eV up, which is the classical barrier to capture without light. Any error in HSE06's gap passes into these energies. This capture is at the level (0/−1), 4.12 eV above the valence-band top and 1.96 eV below the conduction-band bottom. That isn't among the levels above, since the state at a charge of 0 misses being stable by 0.22 eV where it comes nearest. In that state, with one unpaired electron and 57% of the atoms' spin on one Ag and two Hf, it has 5 O at 2.21 to 2.60 Å and 3 Hf at 2.48 to 2.58 Å, and one O atom has moved 1.1 Å away from it. Stiff modes rule the phonons' mean energy, so the Huang–Rhys factor is a lower bound. This isn't the light of a transition within Ag's own d or f shells, which wasn't calculated. The hole is taken from its band's edge, though by this method it first traps itself in this crystal, by 0.57 eV, which would lower the zero-phonon line by as much. In our tests of an earlier version of this method in GaN, emission peaks were 0.15 to 0.9 eV too low, or 4 to 26% of its gap.", "Where Ag has a partly filled d or f shell, its levels are less sure, since r²SCAN misplaces such a shell. At a charge of −5 the correction for the cell's size is 0.4 eV. It takes the charge as a point, and hasn't been tested here at so high a charge, so what rests on that state is less sure than usual. The search stops at a charge of −5, though the defect may have room for more electrons. So a level may be missing, and the formation energy too high where the Fermi level is high.", "A charge more negative than −1 would be unusual for this defect, and isn't counted. Its last electrons may be trapped on the host's atoms beside it. Whether a charge more negative than −1 is stable isn't known, since that turns on an energy that this method can't give.", "These numbers aren't settled, and are only for information. With the Fermi level at the valence-band top, the formation energy came out at 16.99 eV at a charge of −2, 22.54 eV at −3, 27.99 eV at −4 and 33.20 eV at −5. Counted from the valence-band top, the runs put the level (−1/−2) at 5.17 eV and the level (−2/−5) at 5.40 eV.", "HSE06 often makes so wide a gap too narrow, by a few tenths of an eV or, in the widest, by over 2 eV, so levels may lie further from one edge or both than is given, and one just inside the true gap may be missed. The edges' error also passes into the formation energies of charged states, and of those with a shallow or localised carrier.", "The chemical potentials rest on energies at 0 K in r²SCAN, by our DFT code, of the elements, the host and any competing phases, each relaxed within its symmetry and searched for lower magnetic states in small cells. Those phases were picked from lists of known and predicted crystals by earlier calculations and learned potentials' estimates, so one may have been missed. Unmeasured cells that seem to be only the host with a little of the guest weren't counted."], "on HSE06": ["Our DFT code then relaxed the perfect cell and eleven of the defect's structures in HSE06, on the same lattice. The perfect cell's atoms moved by up to 0.01 Å, which gained 0.01 eV, and the defect's structures were given the same moves beforehand. The valence-band top and the gap of 6.09 eV are HSE06's by our DFT code for the crystal's own cell, whose atoms were relaxed likewise, but on a k-mesh and with its symmetry kept. That widened the gap by 0.01 eV.", "The study in r²SCAN has these doubts. A charge more negative than −1 would be unusual for this defect, and isn't counted. Its last electrons may be trapped on the host's atoms beside it. Whether a charge more negative than −1 is stable isn't known, since that turns on an energy that this method can't give. The hybrid started only from its structures, so a level beside a charge of −2 isn't settled here either.", "At each structure's end our DFT code searched for a lower electronic state, with the net spin free. The atoms were held in that search, so it can miss a state that is lower only once they have moved. For the states that count it found none more than 0.03 eV lower.", "With r²SCAN, VASP also relaxed the states that are stable or nearly so in a larger supercell, of 192 atoms whose images lie 14.3 Å apart, and corrected them likewise. That changed their energies by +0.10 eV at +3, +0.01 eV at +2, −0.02 eV at +1, −0.07 eV at 0, −0.14 eV at −1, −0.12 eV at −2, −0.08 eV at −3, +0.15 eV at −4 and +0.37 eV at −5. HSE06 wasn't run in that cell, and its energies at those charges are given the same changes. A still larger cell might move a level by up to as much again, either way. Any other charge takes the change of the nearest one that was repeated.", "As the Fermi level rises through the gap, the defect's charge seems to go from +3 to +2, then +1, then −1, then −2, then −5. (+3/+2) lies 0.74 eV above the valence-band top and 5.35 eV below the conduction-band bottom. (+2/+1) lies 1.25 eV above the valence-band top and 4.84 eV below the conduction-band bottom. (+1/−1) lies 4.53 eV above the valence-band top and 1.57 eV below the conduction-band bottom. It takes more than one electron at once (negative U), and there the charge 0 lies 0.26 eV higher. (−1/−2) isn't settled, and came out 5.31 eV above the valence-band top and 0.79 eV below the conduction-band bottom. (−2/−5) isn't settled, and came out 5.45 eV above the valence-band top and 0.65 eV below the conduction-band bottom. It takes more than one electron at once (negative U), and there the charge −3 lies 0.23 eV higher and −4 lies 0.23 eV higher.", "Counting from the valence-band top, the study from r²SCAN's energies, in HSE06's gap of 6.08 eV on r²SCAN's structure, has (+3/+2) at 0.88 eV; (+2/+1) at 1.39 eV; (+1/−1) at 4.34 eV; (−1/−2) at 5.17 eV; (−2/−5) at 5.40 eV. Not all of that study's levels are settled.", "At a charge of +1, it has 6 O at 2.09 to 2.50 Å and 1 Hf at 2.55 Å. At a charge of +2, with one unpaired electron and 55% of the atoms' spin on one Ag and one O, it has 5 O at 1.99 to 2.34 Å. At a charge of +3, it has 5 O at 1.92 to 2.34 Å. At a charge of −1, it has 5 O at 2.27 to 2.70 Å and 3 Hf at 2.48 to 2.55 Å, and one O atom has moved 1.4 Å away from it. At a charge of −2, with one unpaired electron and 65% of the atoms' spin on three Hf and one Ag, it has 6 O at 2.33 to 2.84 Å and 4 Hf at 2.53 to 2.85 Å, and one O atom has moved 2.5 Å away from it.", "The defect's own relaxation in HSE06 gained 0.05 eV at +3, 0.03 eV at +2, 0.01 eV at +1, 0.02 eV at 0, 0.03 eV at −1, 0.03 eV at −2, 0.03 eV at −3, 0.02 eV at −4 and 0.03 eV at −5.", "The following capture's numbers are only for information, and aren't settled, since one of its two states isn't counted as stable. At a charge of −1 the defect can capture a hole from the valence-band top, which frees 4.26 eV. The atoms then move, by 3.5 amu^½ Å in mass-weighted distance, and give 1.04 eV to phonons, so the emission peaks at 3.23 eV. Of that relaxation, 0.31 eV is the correction for the cell's size, mostly for the ions' polarisation beyond it. The motion and its forces are only those within the cell. By the forces that set off that motion, the phonons' mean energy is 58 meV, and so the Huang–Rhys factor is 18. That makes the band 0.58 eV wide at half its height in the cold, and 0.64 eV at 300 K. The two states' parabolas cross 2.5 eV up, which is the classical barrier to capture without light. Any error in HSE06's gap passes into these energies. This capture is at the level (0/−1), 4.26 eV above the valence-band top and 1.83 eV below the conduction-band bottom. That isn't among the levels above, since the state at a charge of 0 misses being stable by 0.26 eV where it comes nearest. In that state, with one unpaired electron and 54% of the atoms' spin on one Ag and two Hf, it has 5 O at 2.19 to 2.62 Å and 3 Hf at 2.50 to 2.58 Å, and one O atom has moved 1.2 Å away from it.", "Where Ag has a partly filled d or f shell, its levels are less sure, since its starting structures and spins come from semilocal functionals, and a hybrid too can misplace such a shell. At a charge of −5 the correction for the cell's size is 1.6 eV. It takes the charge as a point, and hasn't been tested here at so high a charge, so what rests on that state is less sure than usual. The search stops at a charge of −5, though the defect may have room for more electrons. So a level may be missing where the Fermi level is high.", "HSE06 often makes so wide a gap too narrow, by a few tenths of an eV or, in the widest, by over 2 eV, so levels may lie further from one edge or both than is given, and one just inside the true gap may be missed."], "on DD-RSH-CAM": ["Our DFT code then relaxed the perfect cell and eleven of the defect's structures in DD-RSH-CAM, on the same lattice. The perfect cell's atoms moved by up to 0.01 Å, which gained 0.03 eV, and the defect's structures were given the same moves beforehand. The valence-band top and the gap of 7.12 eV are DD-RSH-CAM's by our DFT code for the crystal's own cell, whose atoms were relaxed likewise, but on a k-mesh and with its symmetry kept. That widened the gap by 0.03 eV. DD-RSH-CAM's share of exact exchange falls from 100% at short range to 21% at long range, which is the inverse of the crystal's electronic permittivity, and is half way between at 0.3 Å. Where a band edge is made of d levels whose shell isn't full, DD-RSH-CAM's gap can be far too wide: by 1 to 3 eV in the monoxides from MnO to NiO (Liu et al., 2020, J. Phys.: Condens. Matter 32, 015502). In our tests it is 0.7 eV too wide in TiO₂, whose shell is empty, and in LiCoO₂, whose cobalt has no moment, it is 6.5 eV where HSE06 gives 4.2.", "The study in r²SCAN has these doubts. A charge more negative than −1 would be unusual for this defect, and isn't counted. Its last electrons may be trapped on the host's atoms beside it. Whether a charge more negative than −1 is stable isn't known, since that turns on an energy that this method can't give. The hybrid started only from its structures, so a level beside a charge of −2 isn't settled here either.", "At each structure's end our DFT code searched for a lower electronic state, with the net spin free. The atoms were held in that search, so it can miss a state that is lower only once they have moved. For the states that count it found none more than 0.03 eV lower.", "With r²SCAN, VASP also relaxed the states that are stable or nearly so in a larger supercell, of 192 atoms whose images lie 14.3 Å apart, and corrected them likewise. That changed their energies by +0.10 eV at +3, +0.01 eV at +2, −0.02 eV at +1, −0.07 eV at 0, −0.14 eV at −1, −0.12 eV at −2, −0.08 eV at −3, +0.15 eV at −4 and +0.37 eV at −5. DD-RSH-CAM wasn't run in that cell, and its energies at those charges are given the same changes. A still larger cell might move a level by up to as much again, either way. Any other charge takes the change of the nearest one that was repeated.", "As the Fermi level rises through the gap, the defect's charge seems to go from +3 to +2, then +1, then −1, then −2, then −5. (+3/+2) lies 1.15 eV above the valence-band top and 5.98 eV below the conduction-band bottom. (+2/+1) lies 1.83 eV above the valence-band top and 5.29 eV below the conduction-band bottom. (+1/−1) lies 5.26 eV above the valence-band top and 1.86 eV below the conduction-band bottom. It takes more than one electron at once (negative U), and there the charge 0 lies 0.32 eV higher. (−1/−2) isn't settled, and came out 5.98 eV above the valence-band top and 1.14 eV below the conduction-band bottom. (−2/−5) isn't settled, and came out 6.14 eV above the valence-band top and 0.98 eV below the conduction-band bottom. It takes more than one electron at once (negative U), and there the charge −3 lies 0.32 eV higher and −4 lies 0.25 eV higher.", "Counting from the valence-band top, the study from r²SCAN's energies, in HSE06's gap of 6.1 eV, has (+3/+2) at 0.88 eV; (+2/+1) at 1.39 eV; (+1/−1) at 4.34 eV; (−1/−2) at 5.17 eV; (−2/−5) at 5.40 eV. That puts (+3/+2) 5.20 eV, (+2/+1) 4.70 eV, (+1/−1) 1.74 eV, (−1/−2) 0.91 eV and (−2/−5) 0.68 eV below HSE06's conduction-band bottom. Not all of that study's levels are settled.", "At a charge of +1, it has 6 O at 2.10 to 2.47 Å. At a charge of +2, with one unpaired electron and 55% of the atoms' spin on one Ag and one O, it has 5 O at 1.99 to 2.33 Å. At a charge of +3, it has 5 O at 1.92 to 2.33 Å. At a charge of −1, it has 5 O at 2.26 to 2.67 Å and 3 Hf at 2.49 to 2.55 Å, and one O atom has moved 1.4 Å away from it. At a charge of −2, with one unpaired electron and 65% of the atoms' spin on three Hf and one Ag, it has 6 O at 2.33 to 2.84 Å and 4 Hf at 2.54 to 2.85 Å, and one O atom has moved 2.5 Å away from it.", "The defect's own relaxation in DD-RSH-CAM gained 0.10 eV at +3, 0.03 eV at +2, 0.02 eV at +1, 0.02 eV at 0, 0.03 eV at −1, 0.03 eV at −2, 0.04 eV at −3, 0.03 eV at −4 and 0.04 eV at −5.", "The following capture's numbers are only for information, and aren't settled, since one of its two states isn't counted as stable. At a charge of −1 the defect can capture a hole from the valence-band top, which frees 4.95 eV. The atoms then move, by 3.5 amu^½ Å in mass-weighted distance, and give 1.08 eV to phonons, so the emission peaks at 3.87 eV. Of that relaxation, 0.32 eV is the correction for the cell's size, mostly for the ions' polarisation beyond it. The motion and its forces are only those within the cell. By the forces that set off that motion, the phonons' mean energy is 60 meV, and so the Huang–Rhys factor is 18. That makes the band 0.60 eV wide at half its height in the cold, and 0.66 eV at 300 K. The two states' parabolas cross 3.5 eV up, which is the classical barrier to capture without light. Any error in DD-RSH-CAM's gap passes into these energies. This capture is at the level (0/−1), 4.95 eV above the valence-band top and 2.18 eV below the conduction-band bottom. That isn't among the levels above, since the state at a charge of 0 misses being stable by 0.32 eV where it comes nearest. In that state, with one unpaired electron and 54% of the atoms' spin on one Ag and two Hf, it has 6 O at 2.19 to 2.67 Å and 3 Hf at 2.50 to 2.58 Å, and one O atom has moved 1.2 Å away from it.", "Where Ag has a partly filled d or f shell, its levels are less sure, since its starting structures and spins come from semilocal functionals, and a hybrid too can misplace such a shell. At a charge of −5 the correction for the cell's size is 1.6 eV. It takes the charge as a point, and hasn't been tested here at so high a charge, so what rests on that state is less sure than usual. The search stops at a charge of −5, though the defect may have room for more electrons. So a level may be missing where the Fermi level is high."]}, "run_times": ["HSE06 single point, with a search for lower states, in our DFT code (96 atoms): 877 s on 8 vCPUs (AMD EPYC).", "HSE06 relaxation, with a search for lower states, in our DFT code, 4 runs (96 to 97 atoms): 593 to 4,528 s each on 8 vCPUs (AMD EPYC, Intel Xeon).", "HSE06 band edges of the host in our DFT code (12 atoms): 23 s on 16 vCPUs (AMD EPYC).", "HSE06 relaxation of the host's own cell in our DFT code (12 atoms): 108 s on 8 vCPUs (Intel Xeon).", "HSE06 band edges of the host in our DFT code (12 atoms): 85 s on 8 vCPUs (Intel Xeon).", "HSE06 relaxation, with a search for lower states, in our DFT code, 8 runs (97 atoms): 23 to 50 s each on one H200.", "DD-RSH-CAM single point, with a search for lower states, in our DFT code (96 atoms): 1,168 s on 8 vCPUs (AMD EPYC).", "DD-RSH-CAM relaxation, with a search for lower states, in our DFT code, 4 runs (96 to 97 atoms): 1,048 to 10,221 s each on 8 vCPUs (AMD EPYC, Intel Xeon).", "DD-RSH-CAM band edges of the host in our DFT code (12 atoms): 36 s on 16 vCPUs (AMD EPYC).", "DD-RSH-CAM relaxation of the host's own cell in our DFT code (12 atoms): 129 s on 8 vCPUs (AMD EPYC).", "DD-RSH-CAM band edges of the host in our DFT code (12 atoms): 186 s on 8 vCPUs (Intel Xeon).", "DD-RSH-CAM relaxation, with a search for lower states, in our DFT code, 8 runs (97 atoms): 36 to 70 s each on one H200.", "HSE06 single point, with a search for lower states, in our DFT code (97 atoms): 20 s on one H200.", "DD-RSH-CAM single point, with a search for lower states, in our DFT code (97 atoms): 31 s on one H200.", "HSE06 single point of a reference in our DFT code (1 atoms): 16 s on 8 vCPUs (AMD EPYC).", "r²SCAN single point, with a search for lower states, in our DFT code, 7 runs (96 to 97 atoms): 83 to 269 s each on 8 vCPUs (AMD EPYC, Intel Xeon).", "r²SCAN single point of a reference in our DFT code (1 atoms): 4 s on 8 vCPUs (AMD EPYC).", "G₀W₀ of the host in our DFT code (12 atoms): 14 s on 16 vCPUs (AMD EPYC).", "G₀W₀ of a doped supercell in our DFT code, 3 runs (97 atoms): 127 to 137 s each on 16 vCPUs (AMD EPYC)."]}